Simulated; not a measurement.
{"formula": "Cs2RbAlH6", "space_group": "Fm-3m", "property": "Bader charges", "method": {"name": "r²SCAN, with Bader's analysis of the density", "program": "our DFT code", "known_error": "In our tests on over 100 crystals, our DFT code's and VASP's mean charges of an element differed by 0.01 e in the median, and by about 0.3 e at most, in perchlorates, where our DFT code's match a calculation with all the electrons."}, "notes": ["A Bader charge is not an oxidation state: in a salt it's usually smaller, and in an alloy it also counts how the atoms share the space.", "Our own script averages the atoms' charges, and gives any maximum of the density on a bond between two like atoms of a non-metal or metalloid to those atoms.", "The remaining notes are on the crystal's structure and ground state.", "The gap in r²SCAN is typically 20 to 30% too narrow, by our tests."], "values": {"mean_charges_e": {"Cs": 0.79, "Rb": 0.77, "Al": 2.34, "H": -0.78}, "mean_basin_volumes_Å3": {"Cs": 36.3, "Rb": 26.2, "Al": 4.8, "H": 13.0}}, "structure": {"cell": {"a": 8.99}, "sites": [["Cs", "8c", 0.25, 0.25, 0.25], ["Rb", "4a", 0, 0, 0], ["Al", "4b", 0.5, 0.5, 0.5], ["H", "24e", 0.3027, 0, 0]], "relaxed_in": "r²SCAN", "starting_structure": "a calculated one from the Alexandria database"}, "ground_state": {"method": "r²SCAN", "program": "our DFT code", "energy_above_hull_meV_per_atom": 0, "magnetic_order": "none"}, "run_times": {"this_property": ["Our DFT code, r²SCAN single point with Bader charges (10 atoms, 6×6×6 k-mesh): 5 s on 4 vCPUs (AMD EPYC)."]}}